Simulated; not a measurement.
{"formula": "EuNiAl4Si2", "space_group": "P4/mmm", "property": "electric field gradients and quadrupole couplings", "method": {"name": "r²SCAN", "program": "our DFT code", "known_error": "In our tests on 74 crystals, none a known magnet or with a U, 83 quadrupole couplings lay typically 10% from the measured ones, but small ones can be far off, and in four salts with nearly degenerate d orbitals Fe's Mössbauer splittings were mostly 1.6 to 3 times too large."}, "notes": ["The gradients are for atoms at rest. Vzz is the tensor's principal value of largest size. A coupling is the size of eQVzz/h, for the isotope's tabulated quadrupole moment Q (Stone, IAEA, INDC(NDS)-0833, 2021).", "Spin–orbit coupling is left out, which can move the gradients at and beside Eu. In our tests it moved some heavy elements' by next to nothing, and Bi's in Bi₂Se₃ by over half.", "The gradient at Ni is less sure than the known error says. In our repeats of gradients over 0.3 × 10²¹ V/m² that passed our other checks, our DFT code's and VASP's sizes differed by over a quarter at 17 of 48 sites of Ni and 12 of 44 of Ir, against 4% of all others.", "We haven't compared a gradient at Eu with measurement, so the known error doesn't cover it.", "The gradients are those of the magnetic state, whose order, uneven filling of the orbitals or slight distortion can give a site a gradient or an asymmetry that the structure's symmetry forbids. Where it makes a site's atoms differ, the largest is given. An NQR line leaves out the hyperfine field of that order, which would split it.", "The remaining notes are on the crystal's structure and ground state.", "r²SCAN puts Eu's filled 4f levels too high, which narrows the gap of a compound of divalent Eu or closes it, and its volume can be 5% too small.", "r²SCAN can choose the wrong magnetic order in a metal."], "caution": "Some of these results are doubtful; see the notes after them.", "structure": {"cell": {"a": 4.131, "c": 8.046}, "sites": [["Eu", "1a", 0, 0, 0], ["Ni", "1b", 0, 0, 0.5], ["Al", "4i", 0, 0.5, 0.3369], ["Si", "2h", 0.5, 0.5, 0.1459]], "relaxed_in": "r²SCAN", "starting_structure": "a calculated one, made by putting other elements into a structure from the Materials Project or the Crystallography Open Database and relaxing it with the learned potential PET-OMat"}, "values": {"sites": {"Eu": {"Vzz_1e21_V_per_m2": 5.97, "asymmetry": 0.0, "isotope": "151Eu", "quadrupole_coupling_size_MHz": 130, "highest_NQR_line_MHz": 39.1}, "Ni": {"Vzz_1e21_V_per_m2": 0.74, "asymmetry": 0.0, "isotope": "61Ni", "quadrupole_coupling_size_MHz": 2.92, "highest_NQR_line_MHz": 1.46}, "Al": {"Vzz_1e21_V_per_m2": 2.45, "asymmetry": 0.67, "Vzz_axis": "at right angles to c", "isotope": "27Al", "quadrupole_coupling_size_MHz": 8.68, "highest_NQR_line_MHz": 2.42}, "Si": {"Vzz_1e21_V_per_m2": 1.58, "asymmetry": 0.0}}}, "ground_state": {"method": "r²SCAN", "program": "our DFT code", "energy_above_hull_meV_per_atom": 0, "magnetic_order": "ferromagnetic"}, "notes_on_the_results": {"notes": ["By Löwdin's projections, Al's p orbital along the axis of Vzz holds 0.59 electrons, and the two across it 0.77 each on average. These counts move charge from anions to cations, so they compare only between sites with like neighbours, and to about 0.03 electron. In our tests an imbalance of under 0.2 electron followed the gradient poorly.", "At Eu, Ni and Si, a coarser mesh of k-points may change the gradient by up to a quarter, or by 0.04 × 10²¹ V/m² where it is small."]}, "run_times": {"this_property": ["Our DFT code, r²SCAN single point with electric field gradients, 2 runs (8 atoms, spin-polarised): 42 s (2,744 k-points) and 55 s (1,352 k-points) on 16 vCPUs (Intel Xeon).", "Our DFT code, r²SCAN single point (8 atoms, 648 k-points, spin-polarised): 73 s on 4 vCPUs (Intel Xeon).", "Together these used 31 vCPU-minutes."]}}